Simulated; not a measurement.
{"material": "amorphous SiO₂/largely crystalline HfO₂ with an oxide layer of 75% Ti and 25% Yb", "family": "dipole layers between amorphous silica and largely crystalline hafnia", "design": {"dopant": "Ti", "codopant": "Yb", "share": 25}, "added_cations_1e14_per_cm2": {"Ti": 5.44, "Yb": 1.81}, "method": "Learned potentials made this structure. NEP89 quenched the two films, and PET-MAD relaxed them, and then, with every mass set to 25 u, melted the middle of the stack at 5000 K, held it at 3200 K for 4.5 ps, cooled it to 1400 K in 9 ps and then to 100 K, and relaxed it. r²SCAN in VASP at 420 eV (PAW, Γ point, dipole correction) then relaxed it for up to 12 steps, towards 0.12 eV/Å. Atoms tagged 0 stayed where the potentials put them, and those tagged 2 moved as one body. A threshold shift is the vacuum step of a blank, which is the same stack with a layer of HfO₂, less this stack's. The learned potential is poor for open 4f shells, so it melted Lu in place of Yb, and only the DFT relaxation tells the two apart. There Yb is trivalent, with its 4f electrons held in the core, so their levels are left out of the gap. Our DFT code has no PAW file of Eu, Gd or Yb with 4f in the core, so VASP calculated these cells. The undoped ones are our DFT code's.", "check_against_measurements": "This method missed its check: for six elements, differences between mean shifts were 0.32 V off, where 0.25 was allowed and predicting no change gives 0.44. That supports a large change's direction, and not its size. The other quantities are unchecked. Measured with Ti alone, in other stacks: about +0.25 V for 1 nm of its oxide (Maeng et al., Applied Physics Letters 96, 082905, 2010). No measured shift was compared for Yb.", "limits": "There is no silicon channel, gate metal or fixed charge, and the layer was put at the interface by hand. The potentials have no explicit long-range electrostatics. PET-MAD's energies favour large dipoles more than r²SCAN's do, so it probably exaggerates differences between layers. The slab's free faces can set its gap. The melt's height is fixed by an assumed volume for each oxide, which the added thickness mostly repeats.", "note": "This is one small glass. Its step scatters from glass to glass by 0.6 to 1.2 V, depending on the layer, so only the mean of many is a prediction. A state's shares are of its weight inside VASP's PAW spheres, and another division would give other shares.", "zero_of_the_shifts": "The blank only adds HfO₂ to HfO₂, which should shift nothing, yet its vacuum step lies 0.26 ± 0.05 V from that of the stack with no layer, for an unknown cause. So the zero of these shifts is unsure by about that much, and those from the blank were mostly more negative than the measured ones. This layer's mean shift is negative from the blank and positive from the stack with no layer, so the calculation doesn't show which way it moves a threshold.", "threshold_shift_of_all_cells_V": {"mean": -0.087, "standard_error": 0.07, "cells": 126, "mean_from_the_stack_with_no_layer": 0.182}, "r2SCAN": {"vacuum_step_hafnia_less_silica_eV": -1.591, "slab_gap_eV": 3.561, "highest_filled_state_shares": {"O": 0.9, "Si": 0.0, "Hf": 0.09, "Ti": 0.0, "Yb": 0.01}, "lowest_empty_state_shares": {"O": 0.07, "Si": 0.0, "Hf": 0.02, "Ti": 0.9, "Yb": 0.01}, "threshold_shift_V": 0.584, "largest_force_left_eV_per_angstrom": 0.09, "dopants": {"Ti": {"effective_coordination_number": 4.0, "oxygen_bond_angstrom": 1.844, "share_of_its_oxygens_on_Si": 0.46, "share_of_its_oxygens_on_Hf": 0.38}, "Yb": {"effective_coordination_number": 4.78, "oxygen_bond_angstrom": 2.138, "share_of_its_oxygens_on_Si": 0.2, "share_of_its_oxygens_on_Hf": 0.4}}, "Si_O_Si_bridges": 41, "oxygens_on_one_Si": 14, "O_O_bonds": 0}, "structure_from_the_learned_potentials": {"cell_angstrom": [10.5, 10.5, 29.0], "elements": "O Si O Si O O O O O O Si O Si O O O O Si O Si O O O Si O O Si O O O O Si Si Si O O Si O Si O O O O O O O Si Si Si O Si O Si Si O Si O O O O Si O Si Si O O O O O O Si O O Hf O O Hf Hf Hf Hf O Hf O O Hf O Hf Hf Hf Hf O Hf O O O Hf O O Hf Hf O O O O O O O O O O O Hf Hf O O O O O Hf O Hf Hf O Hf Hf O O O Hf O O O O O O O Hf O O O O O O O O Ti Ti O O O Ti O O Ti Yb O Ti O O O O O O O Ti O Yb", "tags": "01110011101001001010010001100110000011100011000111010000011110111111101121121222211212222111122112211222212212121121222121121112222112111112121111111111111111111111111", "positions_angstrom": [[3.092, 1.121, 7.626], [9.988, 8.797, 11.688], [5.386, 5.894, 9.683], [7.115, 8.321, 11.126], [2.183, 6.984, 5.835], [3.866, 6.94, 7.876], [1.775, 2.316, 9.526], [10.188, 8.025, 10.234], [2.886, 9.027, 11.932], [9.058, 6.115, 8.544], [2.823, 10.302, 10.957], [5.565, 9.463, 7.468], [1.804, 0.98, 8.592], [0.339, 5.546, 10.407], [3.583, 2.873, 5.812], [0.832, 9.074, 6.474], [8.655, 2.067, 10.79], [8.568, 6.41, 7.034], [4.144, 2.761, 10.767], [7.041, 9.083, 8.03], [3.903, 4.361, 8.109], [0.249, 10.18, 11.841], [1.005, 6.893, 8.147], [4.42, 4.039, 6.595], [9.868, 6.897, 6.144], [5.817, 8.643, 12.053], [9.403, 2.499, 16.957], [9.535, 0.22, 5.466], [8.294, 2.97, 8.095], [1.918, 3.858, 11.67], [4.362, 0.191, 10.506], [8.001, 0.454, 5.998], [0.483, 0.132, 6.2], [3.167, 1.306, 6.021], [6.786, 10.088, 5.26], [8.024, 4.979, 6.411], [1.745, 5.399, 11.19], [7.374, 6.723, 11.093], [5.232, 1.536, 10.763], [7.524, 7.674, 7.276], [7.779, 2.079, 5.82], [0.487, 0.898, 7.647], [6.973, 8.909, 9.62], [0.048, 5.467, 13.896], [7.997, 10.326, 7.527], [5.934, 3.531, 6.802], [3.774, 6.914, 6.231], [7.732, 2.768, 9.65], [5.312, 1.25, 13.805], [1.984, 10.199, 9.582], [7.532, 3.424, 6.743], [5.697, 4.952, 12.151], [3.947, 5.738, 8.982], [5.308, 9.598, 5.871], [4.627, 8.132, 5.52], [0.841, 7.464, 6.623], [4.285, 0.281, 5.454], [6.352, 1.848, 9.652], [5.916, 1.386, 12.256], [8.379, 9.026, 11.82], [2.536, 2.591, 10.924], [4.343, 5.45, 5.767], [10.377, 6.677, 9.337], [6.451, 5.429, 10.791], [7.352, 4.241, 10.202], [1.981, 6.344, 12.464], [6.143, 3.684, 17.288], [2.865, 5.789, 10.125], [0.941, 0.099, 15.546], [1.712, 0.873, 5.389], [0.929, 6.809, 13.631], [8.6, 3.214, 18.165], [3.738, 3.077, 21.733], [6.672, 3.331, 19.101], [1.557, 4.606, 16.052], [8.938, 8.323, 23.688], [3.485, 6.765, 15.89], [10.235, 3.072, 23.316], [2.324, 8.325, 22.215], [4.987, 3.073, 23.317], [6.458, 10.073, 21.925], [9.697, 2.776, 19.869], [2.534, 8.268, 20.085], [8.987, 6.572, 21.73], [9.308, 10.1, 19.68], [8.938, 1.325, 23.687], [10.235, 6.572, 23.315], [10.236, 10.072, 23.316], [7.572, 1.323, 22.212], [1.153, 8.262, 18.57], [1.755, 7.254, 14.939], [3.654, 3.042, 19.627], [4.81, 2.718, 14.335], [8.987, 10.072, 21.73], [3.689, 8.326, 23.691], [6.469, 8.471, 18.199], [5.051, 8.118, 19.763], [3.688, 4.829, 23.692], [2.322, 4.826, 22.216], [4.015, 6.445, 19.599], [4.382, 7.865, 14.498], [0.879, 4.823, 23.738], [3.688, 1.326, 23.69], [8.938, 4.824, 23.688], [1.21, 6.575, 21.927], [7.753, 8.638, 19.824], [8.989, 3.073, 21.729], [6.132, 8.322, 23.736], [3.055, 3.782, 17.846], [6.46, 3.072, 21.927], [8.941, 0.463, 13.866], [4.986, 10.072, 23.317], [3.241, 3.24, 15.829], [2.494, 4.917, 20.047], [6.131, 1.322, 23.738], [0.024, 9.88, 18.055], [1.209, 3.073, 21.928], [1.21, 10.075, 21.928], [7.573, 4.823, 22.212], [6.97, 5.443, 14.643], [2.322, 1.324, 22.216], [9.1, 6.408, 19.494], [5.088, 7.094, 17.27], [7.572, 8.323, 22.212], [3.896, 9.988, 19.5], [2.779, 1.252, 20.021], [5.279, 2.015, 19.509], [3.738, 10.074, 21.732], [4.986, 6.572, 23.316], [6.459, 6.572, 21.925], [3.738, 6.576, 21.732], [7.855, 4.748, 20.146], [7.982, 1.473, 20.004], [0.88, 8.323, 23.74], [7.512, 9.083, 16.484], [10.428, 4.667, 19.522], [1.373, 4.97, 18.107], [10.242, 8.219, 19.992], [0.072, 6.616, 17.987], [0.88, 1.322, 23.74], [0.382, 2.276, 17.648], [6.131, 4.822, 23.738], [4.151, 0.124, 13.718], [5.413, 10.124, 18.286], [7.498, 3.116, 13.402], [6.097, 4.253, 13.774], [1.491, 0.583, 17.113], [0.069, 1.1, 20.137], [2.629, 6.638, 17.922], [7.686, 6.596, 18.108], [7.94, 10.494, 15.451], [10.213, 2.633, 13.153], [9.5, 3.495, 15.707], [0.391, 3.867, 14.596], [6.496, 5.576, 16.653], [6.404, 0.674, 14.824], [4.359, 8.912, 13.077], [8.645, 1.118, 16.67], [2.578, 9.669, 17.939], [4.335, 5.064, 15.423], [10.437, 7.89, 12.976], [2.348, 1.195, 11.802], [3.016, 1.489, 16.706], [5.114, 4.757, 19.606], [8.616, 1.938, 12.669], [1.865, 2.691, 14.448], [0.836, 0.789, 13.556]]}, "structure_after_r2SCAN": {"cell_angstrom": [10.5, 10.5, 29.0], "elements": "O Si O Si O O O O O O Si O Si O O O O Si O Si O O O Si O O Si O O O O Si Si Si O O Si O Si O O O O O O O Si Si Si O Si O Si Si O Si O O O O Si O Si Si O O O O O O Si O O Hf O O Hf Hf Hf Hf O Hf O O Hf O Hf Hf Hf Hf O Hf O O O Hf O O Hf Hf O O O O O O O O O O O Hf Hf O O O O O Hf O Hf Hf O Hf Hf O O O Hf O O O O O O O Hf O O O O O O O O Ti Ti O O O Ti O O Ti Yb O Ti O O O O O O O Ti O Yb", "tags": "01110011101001001010010001100110000011100011000111010000011110111111101121121222211212222111122112211222212212121121222121121112222112111112121111111111111111111111111", "positions_angstrom": [[3.092, 1.121, 7.626], [10.041, 8.744, 11.674], [5.418, 5.904, 9.612], [7.177, 8.268, 11.098], [2.183, 6.984, 5.835], [3.866, 6.94, 7.876], [1.787, 2.305, 9.534], [10.23, 7.918, 10.27], [2.9, 8.927, 11.825], [9.058, 6.115, 8.544], [2.832, 10.226, 10.882], [5.565, 9.463, 7.468], [1.804, 0.98, 8.592], [0.38, 5.441, 10.358], [3.583, 2.873, 5.812], [0.832, 9.074, 6.474], [8.641, 2.004, 10.722], [8.568, 6.41, 7.034], [4.201, 2.686, 10.734], [7.041, 9.083, 8.03], [3.903, 4.361, 8.109], [0.317, 10.124, 11.699], [1.005, 6.893, 8.147], [4.42, 4.039, 6.595], [9.868, 6.897, 6.144], [5.861, 8.601, 11.986], [9.511, 2.294, 16.746], [9.535, 0.22, 5.466], [8.294, 2.97, 8.095], [2.012, 3.823, 11.665], [4.364, 0.112, 10.406], [8.001, 0.454, 5.998], [0.483, 0.132, 6.2], [3.167, 1.306, 6.021], [6.786, 10.088, 5.26], [8.024, 4.979, 6.411], [1.771, 5.35, 11.174], [7.403, 6.666, 11.055], [5.26, 1.437, 10.665], [7.524, 7.674, 7.276], [7.779, 2.079, 5.82], [0.487, 0.898, 7.647], [7.027, 8.901, 9.615], [0.002, 5.479, 13.906], [7.997, 10.326, 7.527], [5.934, 3.531, 6.802], [3.774, 6.914, 6.231], [7.708, 2.722, 9.611], [5.38, 1.131, 13.67], [1.977, 10.159, 9.517], [7.532, 3.424, 6.743], [5.587, 4.966, 12.058], [3.947, 5.738, 8.982], [5.308, 9.598, 5.871], [4.627, 8.132, 5.52], [0.841, 7.464, 6.623], [4.285, 0.281, 5.454], [6.358, 1.772, 9.541], [5.99, 1.248, 12.132], [8.432, 8.951, 11.824], [2.597, 2.543, 10.911], [4.343, 5.45, 5.767], [10.398, 6.61, 9.332], [6.438, 5.405, 10.743], [7.302, 4.17, 10.205], [1.957, 6.281, 12.467], [6.369, 3.618, 17.005], [2.9, 5.807, 10.15], [1.04, -0.043, 15.31], [1.712, 0.873, 5.389], [0.942, 6.783, 13.649], [8.759, 3.089, 17.93], [3.898, 2.925, 21.441], [6.832, 3.205, 18.821], [1.639, 4.46, 15.857], [9.098, 8.172, 23.395], [3.631, 6.6, 15.719], [10.395, 2.921, 23.023], [2.484, 8.173, 21.922], [5.147, 2.921, 23.025], [6.619, 9.921, 21.633], [9.864, 2.604, 19.605], [2.664, 8.133, 19.81], [9.147, 6.42, 21.438], [9.452, 9.954, 19.406], [9.098, 1.174, 23.395], [10.395, 6.42, 23.023], [10.396, 9.92, 23.024], [7.732, 1.171, 21.92], [1.29, 8.096, 18.298], [1.837, 7.164, 14.938], [3.83, 2.882, 19.344], [4.812, 2.571, 14.168], [9.147, 9.92, 21.438], [3.849, 8.174, 23.399], [6.594, 8.337, 17.999], [5.181, 7.97, 19.512], [3.849, 4.678, 23.399], [2.483, 4.674, 21.924], [4.19, 6.275, 19.322], [4.48, 7.74, 14.397], [1.039, 4.671, 23.446], [3.849, 1.174, 23.398], [9.098, 4.673, 23.396], [1.37, 6.423, 21.634], [7.858, 8.59, 19.58], [9.149, 2.921, 21.437], [6.292, 8.17, 23.443], [3.226, 3.658, 17.582], [6.62, 2.921, 21.634], [9.016, 0.465, 13.738], [5.146, 9.92, 23.024], [3.283, 3.092, 15.578], [2.673, 4.757, 19.782], [6.291, 1.171, 23.446], [0.176, 9.706, 17.8], [1.369, 2.921, 21.636], [1.37, 9.923, 21.635], [7.733, 4.671, 21.92], [7.014, 5.468, 14.394], [2.482, 1.172, 21.924], [9.311, 6.214, 19.256], [5.247, 6.872, 17.096], [7.732, 8.172, 21.92], [4.014, 9.82, 19.225], [2.94, 1.103, 19.728], [5.446, 1.88, 19.172], [3.898, 9.922, 21.44], [5.146, 6.42, 23.024], [6.619, 6.421, 21.633], [3.898, 6.424, 21.439], [8.022, 4.597, 19.873], [8.151, 1.327, 19.736], [1.04, 8.172, 23.447], [7.602, 8.884, 16.234], [10.606, 4.492, 19.292], [1.538, 4.814, 17.882], [10.367, 8.054, 19.705], [0.244, 6.429, 17.75], [1.04, 1.17, 23.447], [0.5, 2.096, 17.418], [6.291, 4.67, 23.445], [4.223, -0.0, 13.612], [5.514, 9.956, 18.001], [7.392, 3.094, 13.282], [5.974, 4.279, 13.685], [1.625, 0.409, 16.88], [0.22, 0.927, 19.88], [2.784, 6.479, 17.707], [7.904, 6.516, 17.912], [8.02, 10.35, 15.272], [10.214, 2.657, 12.935], [9.55, 3.241, 15.46], [0.414, 3.789, 14.387], [6.775, 5.515, 16.435], [6.49, 0.588, 14.694], [4.374, 8.798, 12.967], [8.734, 0.895, 16.58], [2.721, 9.482, 17.658], [4.417, 4.902, 15.106], [10.513, 7.939, 13.026], [2.404, 1.125, 11.75], [3.126, 1.357, 16.471], [5.282, 4.598, 19.344], [8.56, 1.958, 12.582], [1.868, 2.567, 14.253], [0.799, 0.764, 13.391]]}, "run_times": ["melt and quench of 2 cells with the learned potential PET-MAD, 64 runs (167 atoms): 2,597 to 5,814 s each on 4 vCPUs (AMD EPYC, Intel Xeon).", "r²SCAN relaxation in VASP, 128 runs (167 atoms): 1,083 to 16,173 s each on 16 vCPUs (AMD EPYC, Intel Xeon).", "HSE06 single point in VASP, 4 runs (167 atoms): 1,856 to 2,210 s each on 16 vCPUs (AMD EPYC, Intel Xeon)."]}